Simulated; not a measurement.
{"film": "amorphous In–Ga–Zn oxide (In:Ga:Zn = 3:1:1)", "defect": "an oxygen vacancy", "method": "Plane-wave PAW DFT in our DFT code, at the one k-point (¼, ¼, ¼) and at the film's own fixed lattice. r²SCAN found the structures, with the middle of a smooth cutoff at 330 eV in the searches and then at 540 eV. HSE06, DD-PBE0 and HISS are single points at those structures, at 510 eV. DD-PBE0 has 1/ε∞ = 0.26 of exact exchange, by the film's calculated ε∞, and HISS is a double range-separated hybrid. An even number of electrons was relaxed without spin, and then tested for a lower magnetic state in r²SCAN, but in the hybrids only at saddles with a narrow gap. \"HSE06, relaxed\" is no single point, but has each structure converged again in HSE06. At each charge DFT relaxed starting structures about the site, and for a full shell that stayed there a learned potential proposed more. The lowest form at the site was taken, which needn't be the lowest in the cell. Where hops were searched, it then settled, step by step, into any lower minimum that it reaches with its electrons kept, either over less than 0.2 eV or, if that minimum is no hop away, by a way no higher than its lowest hop. Values are for the settled form unless they say otherwise. A vacancy lies at that O site of the perfect film which is left over when all O are matched to those by the least movement, so it can move while trapped electrons stay on some of the same metals. An ionised one often settles at another site, and its main level then includes that move. Annealing, which wasn't done, would let an ionised one find lower sites and the glass close up further about it, and so raise its levels. A formation energy has the Fermi level at the conduction edge, counts O from ½O₂ and H from ½H₂ at rest, and has Kumagai and Oba's correction for a charge's images. A level (q/q′) is the Fermi level at which those charges tie. Levels are counted from the same method's conduction edge in the perfect cell, with its atoms at rest, so a negative one is in the gap and a positive one in the band. A hop moves an O or H by over 1.5 Å to another site, or changes what an H is bonded to. It keeps any trapped electrons at every minimum and saddle on its way, and in r²SCAN has a barrier back of at least 0.15 eV. Its barrier is r²SCAN's highest saddle over the start, with no zero-point energy or correction for images. Where it has several, those within 0.1 eV of that one were tested too, and some lower ones, as where its prefactor is large. Its rate adds the waiting time over any of them that lengthens the wait by a quarter or more in some method. An untested one may still be the slowest. A rate is along that one way, and counts no time in any minimum but the start. A hop's end may fall further. A single hop may be undone, so these aren't the activation energies of diffusion. Rates are from harmonic transition-state theory with quantum modes and no thermal expansion, times Skodje and Truhlar's tunnelling factor for a parabolic barrier. A prefactor is one saddle's rate divided by exp(−barrier/kT), so it includes the zero-point energy, which the barrier leaves out. Every method's rate has r²SCAN's prefactor, in which any other mode within 15 cm⁻¹ of zero counts as 15. A site that has no such form, as one that traps nothing, has no value. A hop is a site's lowest of its sort in r²SCAN, even where the defect would sooner ionise. A site has no value where none of that sort was converged, and may have none where its search suggests a lower one, so those that have one needn't be typical. Nor has it one in a method in which the hop is shallow, with a filled level at its start or a counted saddle over the conduction edge or within 0.3 eV of it. Two sites of a cell that give the same values, as where they lead to one form, count once. Each quantity is over the sites that have it in all the methods shown, and a method that lacks over a fifth of its sites isn't shown. Sites are grouped by the metals about the vacant site, the hydroxyl's O or the hydride, and for a level about the O that was taken out.", "film's_making": "The film is modelled by 8 cubic, periodic and stoichiometric cells of 168 atoms, with no surface and no hydrogen of their own. A learned potential cooled each from a melt, at 10 K/ps from 1,900 to 700 K, at no pressure. r²SCAN relaxed the cells to zero pressure, though a cube keeps a shear stress of about 1 GPa, and aged them: it put a vacancy (neutral, and +2) or a proton at each O, or a hydride beside each metal atom, relaxed, undid that and relaxed again, and kept any form that was over 0.04 eV lower with no O–O or metal–metal bond. A wider search can still find lower ones. A sputtered or ALD film isn't made so, and its structure may differ.", "known_errors": {"levels": "At 34 sites r²SCAN's search was repeated with twice the effort and another seed. Of their 60 forms, 49 kept their energy within 0.05 eV. Seven came out lower, by up to 0.4 eV (about 30% of r²SCAN's gap), and four higher, by up to 0.75. Forms in five compositions were relaxed again in cells eight times as large, in r²SCAN at the lower cutoff and with no new search. Some bare vacancies then gave their electrons to the band, and fell by 0.4 to 1.5 eV (30% of r²SCAN's gap or more), so the small cell can hold forms that a film wouldn't. They were all three neutral ones whose filled level lay within 0.3 eV of the conduction edge, three of 13 from there to 0.7, and seven of nine at +1 within 0.6, but none of 13 deeper forms. With electrons kept at the defect, 39 levels moved by 0.05 eV (root mean square; 4% of that gap), and 81 formation energies by 0.06, but 20 others, in which more than five atoms move over 0.5 Å, by 0.18 (15%). At the same structures, 16 r²SCAN levels differed in VASP by 0.04 eV, and 40 formation energies by 0.07 (root mean squares; 3 and 5% of the gap). From each method's conduction edge, 29 levels lay on average 0.57 eV higher in r²SCAN than in the RPA with G₀W₀'s edge, and 0.40 higher in HSE06 (19 and 14% of G₀W₀'s gap). DD-PBE0's and HISS's differed from the RPA's by 2 and 5% of it (root mean squares), though their gaps are 17% wider. Where the ionised vacancy barely stays at its site, how far it settles depends on the search. ", "hops": "At 34 sites r²SCAN's search was repeated with twice the effort and another seed. Of their 50 lowest barriers, 37 stayed within 0.05 eV. The rest moved by a median of 24%, and three several-fold, mostly as the defect began in another form. At the full cutoff and with opposite finite differences, 12 hops' r²SCAN prefactors moved by 0.08 of a decade (root mean square; 20%), but the harmonic approximation itself wasn't tested. Converged again in cells eight times as large, in r²SCAN at the lower cutoff, 61 barriers moved by 0.10 eV (root mean square; 12% of their mean), and most where the defect rearranges the film widely. Nine more had saddles whose filled level lay over r²SCAN's conduction edge or within 0.3 eV of it, and at least four of those ionised. Even with their electrons kept at the defect, the nine fell by 25% on average (17% in HSE06 at those structures), and two by over 75%. At the same structures, 31 r²SCAN barriers differed in VASP by 0.05 eV (root mean square; 6%). Against the RPA at the same structures, 36 barriers of defects with H were on average 12% lower in r²SCAN, and 7 to 8% in HSE06 and DD-PBE0, while HISS's scattered by 12%. For 24 of bare vacancies, the root mean square difference was 5% in HSE06 and DD-PBE0, 10% in r²SCAN and 14% in HISS. "}, "lab_check": {"levels": "We found no measured thermodynamic level or formation energy of this defect in an amorphous film, so those and their trends with composition are unchecked. In crystalline ZnO, each method makes the vacancy deep, with no stable +1 charge, as is observed. Its filled level's depth there was 32% (1.0 eV) less than its absorption peak's energy in HSE06, which misses our bar of 0.8 eV, and 9 to 11% less in DD-PBE0 and HISS. With no bar set, 53 neutral vacancies' filled levels in amorphous InGaZnO₄ were compared with the mean optical depths of states in two sorts of transistor, which were put down to vacancies only by comparison with DFT. On average HSE06's were 17 and 31% too shallow, DD-PBE0's 36 and 13% too deep, and HISS's within 15%. HSE06's gap of amorphous InGaZnO₄ is 21% under measured ones, and DD-PBE0's and HISS's are 8 to 9% over.", "hops": "We found no measured barrier or rate that is known to be this defect's, so these values are unchecked. Models of films' anneals and transistors' drift that were built on like calculations have missed their tests against measurements."}, "density_g/cm³": 6.27, "sites": "32 in 8 cells, each chosen at random, apart from its cell's others", "of_which_are_in_a_lower_form_of_their_cell,_to_which_the_defect_led,_and_needn't_be_typical": 1, "mean_gap_eV": {"r²SCAN": 1.16, "HSE06": 2.22, "DD-PBE0": 3.0, "HISS": 3.12, "HSE06, relaxed": 2.29}, "other_sites_by_their_stable_charge_at_the_conduction_edge,_before_any_hop": {"r²SCAN": {"+2": 29, "0": 1}, "HSE06": {"+2": 25, "0": 5}, "DD-PBE0": {"0": 18, "+2": 12}, "HISS": {"0": 17, "+2": 13}, "HSE06, relaxed": {"+2": 23, "0": 5}}, "sites_whose_lowest_way_out_found_in_r²SCAN_is_to_ionise,_by_charge": {"0": 28}, "the level (+2/0) from the conduction edge, in eV": {"sites": 28, "mean": {"r²SCAN": 0.48, "HSE06": 0.3, "DD-PBE0": -0.03, "HISS": 0.01, "HSE06, relaxed": 0.27}, "standard_deviation": {"r²SCAN": 0.32, "HSE06": 0.34, "DD-PBE0": 0.34, "HISS": 0.4, "HSE06, relaxed": 0.34}, "least": {"r²SCAN": -0.08, "HSE06": -0.3, "DD-PBE0": -0.64, "HISS": -0.65, "HSE06, relaxed": -0.34}, "most": {"r²SCAN": 1.31, "HSE06": 1.2, "DD-PBE0": 0.88, "HISS": 1.02, "HSE06, relaxed": 1.17}, "HSE06's_mean_by_the_metals": {"In2Ga": "0.23 at 3 sites", "In2Zn": "0.37 at 3 sites", "In2Zn2": "0.34 at 6 sites", "In3": "0.19 at 4 sites", "In4": "0.27 at 3 sites"}, "note": "It leaves out the 2 at which r²SCAN traps nothing, which probably lowers it. At 1 of the film's sites the form at charge 0 lies over 1 eV above another trap that its search found, and such sites raise the mean. At 8 of those 28 sites it rests on a form that is shallow in r²SCAN, with a filled level over the conduction edge or within 0.3 eV of it, and half or more of such forms ionised in a larger cell."}, "the level (+2/0) from the conduction edge once each charge has made the most downhill of its lowest few hops, if any, in eV": {"sites": 28, "mean": {"r²SCAN": 0.67, "HSE06": 0.49, "DD-PBE0": 0.15, "HISS": 0.18, "HSE06, relaxed": 0.45}, "standard_deviation": {"r²SCAN": 0.29, "HSE06": 0.31, "DD-PBE0": 0.32, "HISS": 0.37, "HSE06, relaxed": 0.31}, "least": {"r²SCAN": 0.12, "HSE06": -0.1, "DD-PBE0": -0.44, "HISS": -0.54, "HSE06, relaxed": -0.12}, "most": {"r²SCAN": 1.31, "HSE06": 1.2, "DD-PBE0": 0.88, "HISS": 1.02, "HSE06, relaxed": 1.17}, "HSE06's_mean_by_the_metals": {"In2Ga": "0.14 at 3 sites", "In2Zn2": "0.64 at 6 sites", "In3": "0.37 at 4 sites", "In4": "0.45 at 4 sites"}, "note": "It leaves out the 2 at which r²SCAN traps nothing, which probably lowers it. At 1 of the film's sites the form at charge 0 lies over 1 eV above another trap that its search found, and such sites raise the mean. At 8 of those 28 sites it rests on a form that is shallow in r²SCAN, with a filled level over the conduction edge or within 0.3 eV of it, and half or more of such forms ionised in a larger cell."}, "the level (+2/0) from the conduction edge with both charges at the chosen site, before any settling elsewhere, in eV": {"sites": 24, "mean": {"r²SCAN": 0.37, "HSE06": 0.2, "DD-PBE0": -0.13, "HISS": -0.1, "HSE06, relaxed": 0.16}, "standard_deviation": {"r²SCAN": 0.29, "HSE06": 0.32, "DD-PBE0": 0.32, "HISS": 0.37, "HSE06, relaxed": 0.32}, "least": {"r²SCAN": -0.08, "HSE06": -0.3, "DD-PBE0": -0.64, "HISS": -0.65, "HSE06, relaxed": -0.34}, "most": {"r²SCAN": 1.31, "HSE06": 1.2, "DD-PBE0": 0.88, "HISS": 1.02, "HSE06, relaxed": 1.17}, "HSE06's_mean_by_the_metals": {"In2Zn2": "0.28 at 6 sites", "In3": "-0.05 at 3 sites", "In3Ga": "0.06 at 3 sites"}, "note": "It leaves out the 2 at which r²SCAN traps nothing, which probably lowers it. At 1 of the film's sites the form at charge 0 lies over 1 eV above another trap that its search found, and such sites raise the mean. At 6 of those 24 sites it rests on a form that is shallow in r²SCAN, with a filled level over the conduction edge or within 0.3 eV of it, and half or more of such forms ionised in a larger cell."}, "the formation energy at charge +2, in eV": {"sites": 31, "mean": {"r²SCAN": 2.48, "HSE06": 2.6, "DD-PBE0": 3.3, "HISS": 3.63, "HSE06, relaxed": 2.66}, "standard_deviation": {"r²SCAN": 0.66, "HSE06": 0.68, "DD-PBE0": 0.69, "HISS": 0.78, "HSE06, relaxed": 0.69}, "least": {"r²SCAN": 1.12, "HSE06": 1.14, "DD-PBE0": 1.83, "HISS": 1.98, "HSE06, relaxed": 1.19}, "most": {"r²SCAN": 3.74, "HSE06": 3.91, "DD-PBE0": 4.64, "HISS": 5.08, "HSE06, relaxed": 3.97}, "HSE06's_mean_by_the_metals": {"In2Ga": "2.28 at 4 sites", "In2GaZn": "2.18 at 3 sites", "In2Zn2": "2.70 at 7 sites", "In3": "2.67 at 5 sites", "In3Zn": "3.04 at 3 sites", "In4": "2.69 at 3 sites"}}, "the formation energy at charge 0, in eV": {"sites": 29, "mean": {"r²SCAN": 3.52, "HSE06": 3.3, "DD-PBE0": 3.34, "HISS": 3.75, "HSE06, relaxed": 3.28}, "standard_deviation": {"r²SCAN": 0.43, "HSE06": 0.44, "DD-PBE0": 0.45, "HISS": 0.52, "HSE06, relaxed": 0.43}, "least": {"r²SCAN": 2.82, "HSE06": 2.52, "DD-PBE0": 2.54, "HISS": 2.8, "HSE06, relaxed": 2.53}, "most": {"r²SCAN": 4.45, "HSE06": 4.23, "DD-PBE0": 4.29, "HISS": 4.83, "HSE06, relaxed": 4.2}, "HSE06's_mean_by_the_metals": {"In2Ga": "3.31 at 3 sites", "In2Zn": "3.01 at 3 sites", "In2Zn2": "3.43 at 6 sites", "In3": "3.00 at 4 sites", "In3Ga": "3.72 at 3 sites", "In4": "3.22 at 3 sites"}, "note": "At 1 of the film's sites the form at charge 0 lies over 1 eV above another trap that its search found, and such sites raise the mean. At 9 of those 29 sites it rests on a form that is shallow in r²SCAN, with a filled level over the conduction edge or within 0.3 eV of it, and half or more of such forms ionised in a larger cell."}, "the trapped electrons' Kohn–Sham level, where it's the highest filled one, at charge 0, from the conduction edge, in eV": {"sites": 29, "mean": {"r²SCAN": -0.5, "HSE06": -1.03, "DD-PBE0": -1.74, "HISS": -1.5, "HSE06, relaxed": -1.15}, "standard_deviation": {"r²SCAN": 0.31, "DD-PBE0": 0.44, "HISS": 0.52, "HSE06, relaxed": 0.32}, "least": {"r²SCAN": -1.0, "HSE06": -1.67, "DD-PBE0": -2.41, "HISS": -2.32, "HSE06, relaxed": -1.71}, "most": {"r²SCAN": 0.15, "HSE06": -0.12, "DD-PBE0": -0.75, "HISS": -0.3, "HSE06, relaxed": -0.54}, "HSE06's_mean_by_the_metals": {"In2Ga": "-1.27 at 3 sites", "In2Zn": "-0.62 at 3 sites", "In2Zn2": "-0.88 at 6 sites", "In3": "-1.22 at 4 sites", "In3Ga": "-1.18 at 3 sites", "In4": "-0.95 at 3 sites"}, "note": "It leaves out any site whose level is buried in the valence band in one of these methods, and so may be too shallow. At 9 of those 29 sites it rests on a form that is shallow in r²SCAN, with a filled level over the conduction edge or within 0.3 eV of it, and half or more of such forms ionised in a larger cell."}, "the barrier of the lowest hop found at charge +2 (the vacancy moves), in eV": {"sites": 30, "mean": {"r²SCAN": 0.53, "HSE06": 0.56, "DD-PBE0": 0.56, "HISS": 0.61, "HSE06, relaxed": 0.56}, "standard_deviation": {"r²SCAN": 0.24, "HSE06": 0.27, "DD-PBE0": 0.28, "HISS": 0.34, "HSE06, relaxed": 0.27}, "least": {"r²SCAN": 0.22, "HSE06": 0.16, "DD-PBE0": 0.16, "HISS": 0.01, "HSE06, relaxed": 0.17}, "most": {"r²SCAN": 1.1, "HSE06": 1.18, "DD-PBE0": 1.19, "HISS": 1.34, "HSE06, relaxed": 1.19}, "HSE06's_mean_by_the_metals": {"In2Ga": "0.45 at 4 sites", "In2GaZn": "0.77 at 3 sites", "In2Zn2": "0.64 at 7 sites", "In3": "0.46 at 5 sites", "In3Zn": "0.60 at 3 sites"}}, "log10 of the rate per second of the lowest hop found at charge +2 (the vacancy moves), at 100 °C": {"sites": 30, "mean": {"r²SCAN": 5.9, "HSE06": 5.5, "DD-PBE0": 5.5, "HISS": 4.8, "HSE06, relaxed": 5.5}, "standard_deviation": {"r²SCAN": 3.0, "HSE06": 3.4, "DD-PBE0": 3.4, "HISS": 4.1, "HSE06, relaxed": 3.4}, "note": "At 1 of the 32 sites the hop is too fast for the theory in some method, and the mean takes its formula's rate all the same, up to kT/h."}, "log10 of the rate per second of the lowest hop found at charge +2 (the vacancy moves), at 250 °C": {"sites": 30, "mean": {"r²SCAN": 7.9, "HSE06": 7.7, "DD-PBE0": 7.6, "HISS": 7.1, "HSE06, relaxed": 7.7}, "standard_deviation": {"r²SCAN": 2.2, "HSE06": 2.4, "DD-PBE0": 2.4, "HISS": 2.9, "HSE06, relaxed": 2.4}, "note": "At 1 of the 32 sites the hop is too fast for the theory in some method, and the mean takes its formula's rate all the same, up to kT/h."}, "log10 of the rate per second of the lowest hop found at charge +2 (the vacancy moves), at 400 °C": {"sites": 30, "mean": {"r²SCAN": 9.1, "HSE06": 8.9, "DD-PBE0": 8.8, "HISS": 8.5, "HSE06, relaxed": 8.9}, "standard_deviation": {"r²SCAN": 1.7, "HSE06": 1.8, "DD-PBE0": 1.8, "HISS": 2.2, "HSE06, relaxed": 1.8}, "note": "At 2 of the 32 sites the hop is too fast for the theory in some method, and the mean takes its formula's rate all the same, up to kT/h."}, "the barrier of the lowest hop found at charge 0 (the vacancy moves), in eV": {"sites": 14, "mean": {"DD-PBE0": 1.71}, "standard_deviation": {"DD-PBE0": 0.66}, "most": {"DD-PBE0": 2.64}, "note": "In r²SCAN the defect would probably ionise first at 13 of them, and the hop is shallow at 14 of them, where a larger cell would probably lower its barrier."}, "log10 of the rate per second of the lowest hop found at charge 0 (the vacancy moves), at 100 °C": {"sites": 14, "mean": {"DD-PBE0": -9.3}, "standard_deviation": {"DD-PBE0": 8.7}}, "log10 of the rate per second of the lowest hop found at charge 0 (the vacancy moves), at 250 °C": {"sites": 14, "mean": {"DD-PBE0": -2.7}, "standard_deviation": {"DD-PBE0": 6.2}}, "log10 of the rate per second of the lowest hop found at charge 0 (the vacancy moves), at 400 °C": {"sites": 14, "mean": {"DD-PBE0": 0.9}, "standard_deviation": {"DD-PBE0": 4.8}}}